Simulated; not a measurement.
{"material": "amorphous Zn₇₆Sn₂₄ oxide", "family": "amorphous oxide semiconductors", "design": {"base": "Zn", "second": "Sn", "second_percent": 24, "third": null, "third_percent": 0, "fourth": null, "fourth_percent": 0}, "nominal_atomic_percent": {"O": 55.36, "Sn": 10.71, "Zn": 33.93}, "method": "One cell of this glass, which learned potentials quenched from the melt and DFT then relaxed. One cell's values scatter about the glass's. Springs kept the hot anions from pairing. So fast a quench leaves more disorder than a real glass has, and the composition may really crystallise or unmix. VASP then calculated the cells in r²SCAN+rVV10 at one k-point, without spin. A cell counts as relaxed if no force is over 0.15 eV/Å. A learned potential proposes how the ions follow a strain or a field, and directions in which it slides are pinned. That can leave one cell's modulus a fifth too high. The moduli are Voigt's averages, an upper bound. Neighbours are counted within 1.32 times the cation's usual distance to its three nearest anions, and their means are over the cations. The mean bond length averages each kind of bond's median. The formation energy is from the elements' crystals and molecules, whose runs had their own cutoff and k-meshes, with no correction. The electrons' responses are plain r²SCAN's. ε∞ is from our DFT code, by perturbation theory on a 3×3×3 mesh, with the cells as VASP had relaxed them. The ions' part of κ is VASP's, with Born charges from a finite field at one k-point. The spectrum is VASP's, of independent electrons on a 3×3×3 mesh, with the empty bands raised by HSE06's shift. Tauc's line is fitted where α is 30,000 to 200,000 per cm, and no gap is given where it ends well below the cells' lowest transitions. The index is at 633 nm, from our DFT code's ε∞, with that spectrum's dispersion.", "check_against_measurements": {"summary": "Against measurements on dense films and bulk glasses of oxides and oxynitrides, this method's mean error, and its root-mean-square error in a change, were: density 1% low and 5% (45 cases); Young's modulus 18% low and 21% (29 cases); index 1% high and 3% (34 cases); dielectric constant κ 3% low and 37% (76 cases); Tauc gap 13% low and 23% (31 cases, and 1 with no value). Over amorphous materials of all sorts, they were 1% high and 2% for 50 bond lengths, and 1% high and 13% for 53 coordination numbers. No formation energy or thermal conductivity was compared. Those cases had ε∞ from VASP's finite field at one k-point, so the index and κ with our DFT code's ε∞ haven't been compared with measurements.", "properties": {"density": {"bar": "met", "least_change_taken_as_resolved": "12%"}, "Young's modulus": {"bar": "missed, with an error in a change of 21% (23% among films), against a bar of 11% and 64% for predicting no change", "least_change_taken_as_resolved": "26%"}, "refractive index": {"bar": "missed, with an error in a change of 4.1% among films, against a bar of 3.5% and 19% for predicting no change", "least_change_taken_as_resolved": "7%"}, "dielectric constant κ": {"bar": "missed, with an error in a change of 37% (45% among films), against a bar of 15% and 90% for predicting no change", "least_change_taken_as_resolved": "57%"}, "mean bond length": {"bar": "missed, with an error in a change of 2.7% among films, against a bar of 2% and 22% for predicting no change", "least_change_taken_as_resolved": "4%"}, "mean coordination number": {"bar": "missed, with an error in a change of 13% (15% among films), against a bar of 10% and 69% for predicting no change", "least_change_taken_as_resolved": "17%"}}}, "atoms_in_the_cell": {"O": 57, "Sn": 11, "Zn": 35}, "density_g_per_cm3": 5.989, "youngs_modulus_gpa": 104.323, "mean_coordination": 4.63, "mean_bond_length_angstrom": 2.016, "formation_energy_ev_per_atom": -1.611, "static_dielectric_constant": 15.129, "refractive_index": 2.169, "bulk_modulus_gpa": 107.632, "shear_modulus_gpa": 38.971, "electronic_dielectric_constant": 4.381, "hse06_gap_between_levels_at_gamma_ev": 2.094, "failures": [], "structure_from_the_learned_potential": {"cubic_cell_side_angstrom": 10.792, "positions_angstrom": {"O": [[2.344, 10.582, 9.46], [7.832, 9.893, 1.214], [5.517, 8.271, 2.276], [5.106, 8.219, 5.309], [9.934, 1.84, 5.244], [1.979, 8.33, 3.045], [7.066, 4.643, 9.04], [4.309, 5.129, 9.164], [1.001, 2.466, 10.457], [4.728, 5.08, 1.234], [3.584, 5.958, 3.997], [5.88, 1.976, 1.772], [8.681, 5.094, 6.085], [4.358, 8.187, 8.177], [7.095, 2.559, 7.479], [5.644, 5.246, 6.423], [9.391, 4.423, 3.553], [9.64, 5.529, 9.149], [3.651, 2.649, 0.39], [5.19, 10.789, 3.639], [6.031, 3.43, 4.313], [9.855, 0.28, 9.891], [4.739, 2.07, 8.705], [2.477, 8.969, 5.748], [0.898, 8.464, 8.42], [0.196, 6.804, 4.818], [6.267, 7.464, 10.404], [9.095, 2.545, 1.299], [3.278, 7.851, 0.238], [0.457, 7.768, 0.247], [3.624, 3.452, 6.792], [2.884, 10.791, 1.653], [3.574, 2.991, 3.401], [7.324, 1.9, 10.312], [0.035, 10.208, 1.374], [8.178, 1.02, 3.409], [7.406, 7.356, 7.722], [1.33, 4.098, 4.413], [6.763, 5.916, 3.299], [2.507, 6.399, 6.562], [6.89, 0.418, 5.739], [10.738, 9.943, 4.457], [9.338, 7.552, 2.34], [9.628, 2.693, 8.463], [2.486, 0.438, 4.463], [8.156, 9.099, 4.537], [7.031, 10.428, 8.632], [7.859, 5.492, 0.652], [1.686, 5.101, 9.365], [8.787, 8.299, 9.814], [9.361, 10.54, 7.22], [1.869, 5.228, 1.331], [1.319, 0.978, 7.262], [0.448, 4.205, 6.977], [0.618, 1.539, 2.648], [5.032, 10.427, 10.59], [4.219, 0.094, 6.965]], "Sn": [[8.36, 1.17, 8.734], [1.346, 10.347, 2.942], [10.461, 4.877, 5.211], [2.18, 7.18, 4.776], [7.848, 6.474, 9.527], [3.173, 4.528, 10.755], [8.818, 0.125, 5.174], [10.562, 1.375, 0.719], [9.536, 8.761, 0.802], [5.456, 3.882, 7.963], [4.228, 9.997, 5.188]], "Zn": [[9.54, 2.508, 3.351], [7.168, 4.878, 4.955], [8.505, 4.149, 7.7], [1.863, 7.123, 1.475], [4.503, 7.025, 9.722], [2.282, 4.754, 7.464], [4.231, 9.301, 1.254], [0.131, 3.92, 9.356], [0.282, 6.784, 9.288], [2.535, 4.586, 2.945], [7.815, 3.682, 0.067], [5.648, 7.203, 6.904], [5.984, 0.903, 7.341], [3.123, 1.687, 7.544], [4.318, 4.176, 5.09], [1.85, 8.898, 10.213], [4.222, 10.014, 8.863], [7.601, 1.079, 1.491], [6.077, 6.494, 1.357], [6.916, 9.366, 3.068], [5.346, 1.655, 10.579], [5.266, 7.03, 3.805], [0.422, 10.454, 8.531], [1.83, 2.293, 4.093], [1.183, 10.478, 5.871], [9.758, 8.145, 4.132], [6.721, 9.425, 10.398], [4.142, 1.325, 2.479], [5.446, 3.793, 2.46], [6.429, 1.576, 4.246], [2.547, 8.017, 7.572], [8.225, 9.035, 7.788], [2.563, 1.2, 10.693], [10.79, 2.331, 6.865], [8.613, 5.757, 2.438]]}}, "structure_relaxed_by_dft": {"cubic_cell_side_angstrom": 10.77, "positions_angstrom": {"O": [[2.339, 10.541, 9.438], [7.811, 9.876, 1.209], [5.517, 8.23, 2.263], [5.09, 8.195, 5.287], [9.914, 1.842, 5.233], [1.98, 8.312, 3.042], [7.046, 4.621, 9.029], [4.298, 5.101, 9.149], [1.017, 2.452, 10.407], [4.702, 5.081, 1.228], [3.578, 5.934, 3.993], [5.9, 2.031, 1.792], [8.671, 5.098, 6.085], [4.354, 8.182, 8.16], [7.081, 2.548, 7.454], [5.628, 5.245, 6.417], [9.386, 4.428, 3.544], [9.614, 5.513, 9.128], [3.644, 2.629, 0.42], [5.179, 10.744, 3.581], [6.027, 3.4, 4.36], [9.827, 0.272, 9.888], [4.718, 2.064, 8.697], [2.482, 8.954, 5.738], [0.88, 8.449, 8.392], [0.204, 6.79, 4.813], [6.246, 7.461, 10.353], [9.09, 2.568, 1.286], [3.268, 7.823, 0.244], [0.448, 7.746, 0.248], [3.616, 3.445, 6.779], [2.879, 10.768, 1.648], [3.573, 2.997, 3.423], [7.31, 1.886, 10.29], [0.037, 10.189, 1.374], [8.177, 1.011, 3.39], [7.402, 7.332, 7.69], [1.33, 4.089, 4.422], [6.699, 5.808, 3.263], [2.501, 6.389, 6.562], [6.86, 0.394, 5.705], [10.715, 9.926, 4.445], [9.293, 7.547, 2.334], [9.604, 2.682, 8.457], [2.488, 0.434, 4.457], [8.136, 9.068, 4.536], [7.006, 10.401, 8.606], [7.83, 5.493, 0.646], [1.683, 5.107, 9.357], [8.768, 8.286, 9.78], [9.342, 10.532, 7.205], [1.831, 5.194, 1.328], [1.313, 0.971, 7.252], [0.442, 4.2, 6.984], [0.625, 1.549, 2.64], [5.016, 10.422, 10.581], [4.206, 0.096, 6.938]], "Sn": [[8.341, 1.159, 8.711], [1.346, 10.326, 2.935], [10.444, 4.871, 5.211], [2.189, 7.166, 4.773], [7.827, 6.46, 9.499], [3.16, 4.508, 10.746], [8.799, 0.121, 5.154], [10.554, 1.386, 0.719], [9.514, 8.754, 0.793], [5.443, 3.869, 7.945], [4.23, 9.983, 5.157]], "Zn": [[9.528, 2.515, 3.341], [7.156, 4.853, 4.975], [8.494, 4.138, 7.691], [1.849, 7.094, 1.482], [4.478, 7.0, 9.693], [2.281, 4.744, 7.464], [4.227, 9.281, 1.264], [0.125, 3.918, 9.349], [0.282, 6.767, 9.257], [2.524, 4.569, 2.937], [7.808, 3.675, 0.062], [5.635, 7.201, 6.892], [5.963, 0.904, 7.311], [3.108, 1.687, 7.509], [4.301, 4.174, 5.078], [1.843, 8.867, 10.199], [4.228, 10.009, 8.84], [7.591, 1.088, 1.476], [6.057, 6.493, 1.321], [6.901, 9.357, 3.057], [5.346, 1.666, 10.571], [5.262, 6.997, 3.793], [0.42, 10.438, 8.531], [1.83, 2.286, 4.106], [1.179, 10.451, 5.865], [9.742, 8.121, 4.131], [6.702, 9.413, 10.366], [4.134, 1.368, 2.442], [5.5, 3.86, 2.498], [6.399, 1.556, 4.196], [2.542, 8.017, 7.562], [8.223, 9.012, 7.78], [2.579, 1.177, 10.663], [10.768, 2.325, 6.859], [8.582, 5.746, 2.431]]}}, "run_times": ["r²SCAN response to a field in our DFT code, 4 runs (101 to 103 atoms): 28 to 36 s each on one H100."]}